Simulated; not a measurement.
{"formula": "Ba3Lu4O9", "space_group": "R3", "property": "vacancy", "of": {"defect": "Ba vacancy", "site": ["Ba", "3a", 0, 0, 0.5829], "charge": 0}, "method": {"name": "r²SCAN supercell, relaxed in a fixed cell", "program": "dft", "known_error": "In 25 pure metals the vacancy's energy was 0.3 eV from the measured one on average and up to 1.1 eV off, and five vacancies other than O's in compounds with a gap were 0.2 to 1.1 eV too low; no alloy or metallic compound was checked, and of magnetic compounds only two oxides, whose O vacancies were 0.3 and 0.9 eV too high."}, "notes": ["It is in a supercell of 64 atoms that repeats every 10.8 Å.", "In the compound the chemical potential of Ba is at most its element's, and wherever it is lower, the vacancy costs less by as much.", "Only the neutral defect was calculated, though in a crystal with a gap a charged one may cost less.", "An element's sites are numbered in the order in which the structure lists them.", "The remaining notes are on the crystal's structure and ground state.", "The gap in r²SCAN is typically 20 to 30% too narrow, by our tests."], "caution": "Some of these results are doubtful; see the notes after them.", "structure": {"cell": {"a": 5.999, "c": 24.866}, "sites": [["Ba", "3a", 0, 0, 0], ["Ba", "3a", 0, 0, 0.1617], ["Ba", "3a", 0, 0, 0.5829], ["Lu", "3a", 0, 0, 0.2987], ["Lu", "3a", 0, 0, 0.4233], ["Lu", "3a", 0, 0, 0.7373], ["Lu", "3a", 0, 0, 0.8623], ["O", "9b", 0.0009, 0.5412, 0.5808], ["O", "9b", 0.0137, 0.443, 0.0247], ["O", "9b", 0.1134, 0.7646, 0.4683]], "relaxed_in": "r²SCAN", "starting_structure": "a calculated one from the Materials Project"}, "values": {"formation_energy_with_its_atom_put_in_its_element_eV": 7.82, "the_same_with_no_atom_moved_eV": 9.23, "element_as": "bcc Ba (space group Im-3m)", "change_of_net_moment_muB": 1.8}, "ground_state": {"method": "r²SCAN", "program": "dft", "energy_above_hull_meV_per_atom": 0, "magnetic_order": "none"}, "notes_on_the_results": {"notes": ["Of the sites that DFT relaxed, the cheapest is Ba3.", "Relaxing moves the nearest atoms: 9 O by between 0.04 Å inwards and 0.45 Å outwards. The distances that shorten by 0.4 Å or more, to under 3.6 Å, are 3 Ba–O from 3.24 to 2.80 Å.", "The crystal's gap in r²SCAN is 3.95 eV, and the vacancy leaves 2.0 holes in the valence band or near it.", "Many real oxides, nitrides and halides trap a hole on one or two anions beside a cation's vacancy, and a functional without exact exchange tends to spread it. So such a vacancy's empty levels may lie much deeper in the gap, and nothing here shows that it is a shallow acceptor.", "A learned potential (PET-OMat) gave DFT its first guesses, and found no other low minimum by pushing the atoms around this vacancy. From the undistorted crystal, DFT reached the same energy. 12 further starting structures for DFT had a new bond between two of the vacancy's anions. Those gave no clearly lower form. Also relaxed: Ba2 from its first guess, 0.04 eV higher (its largest move is O's 0.38 Å and its shortest new contact is Ba–O at 2.99 Å); Ba1 from its first guess, 0.17 eV higher (its largest move is O's 0.32 Å); Ba2 from a starting structure with bonded anions, 0.58 eV higher (its largest move is O's 1.45 Å and its shortest new contact is O–O at 1.50 Å); Ba1 from a starting structure with bonded anions, 0.58 eV higher; Ba2 from a starting structure with bonded anions, 0.68 eV higher; Ba2 from a starting structure with bonded anions, 0.87 eV higher; Ba1 from a starting structure with bonded anions, 0.87 eV higher; Ba1 from a starting structure with bonded anions, 0.96 eV higher; Ba2 from a starting structure with bonded anions, 0.99 eV higher; Ba3 from a starting structure with bonded anions, 1.00 eV higher; Ba3 from a starting structure with bonded anions, 1.03 eV higher; Ba3 from a starting structure with bonded anions, 1.13 eV higher."]}, "run_times": {"this_property": ["The learned potential PET-OMat, relaxations of a supercell with a vacancy (63 atoms, 3 defect positions): 1.9 min on 16 vCPUs (AMD EPYC).", "r²SCAN relaxation in a fixed cell, 25 runs (9 k-points): from 29 s (63 atoms, 5 steps) to 2.1 min (63 atoms, 12 steps) on 16 vCPUs (AMD EPYC), summing to 27 min.", "r²SCAN single point, 54 runs: from 28 s to 3.3 min (both of those: 63 atoms, 9 k-points, spin-polarised) on 16 vCPUs, summing to 59 min.", "r²SCAN single point, 2 runs (16 atoms): 9 s (36 k-points) and 16 s (108 k-points) on 4 vCPUs (AMD EPYC).", "Together these used 23 vCPU-hours.", "Its runs, timed or not, include those on the perfect crystal, but not any shared ones behind its element's energy."]}}